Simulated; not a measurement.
{"series": "Ions by the loss of X from Sn(iPr)X3, in the gas", "what_changes": "the ligand X", "about": "These values are gathered from the members' own records, and the series may have further members that aren't given here. A pair of members is compared in the methods that have both. The methods disagree on it if two put it in opposite orders, each by more than any stated margin, and it's otherwise too close to tell if one is within that margin. Signs are counted likewise. A percentage is null where the mean size is within the margin. Agreement between methods doesn't show that they're right.", "quantities": [{"quantity": "the threshold at 0 K of dissociative attachment, with the electron on what is lost, in eV", "methods_and_checks": ["A threshold is the least energy that an electron has to bring for the parts at rest, with no barrier or resonance calculated, and a negative one means that the step gives out energy. Single points in PySCF, in a triple-zeta basis with diffuse functions (quadruple zeta for CCSD(T)), on ωB97X-D3(BJ) structures, with a shared spin–orbit shift and, unless the value is vertical, zero-point energy. A member may never have been made. Each ion has the lowest form that any start reached. Other isomers weren't searched for, and may lie lower. Thresholds of attachment aren't checked against measurements."], "members": [{"member": "e⁻ + SnH3(iPr) → SnH2(iPr) + H⁻ (X = H)", "ωB97M-V": 2.44, "PBE0-D3(BJ)": 2.5, "r²SCAN-D4": 2.4, "B2GP-PLYP-D3(BJ)": 2.62, "CCSD(T)": 2.5}, {"member": "e⁻ + SnMe3(iPr) → SnMe2(iPr) + CH3⁻ (X = Me)", "ωB97M-V": 2.93, "PBE0-D3(BJ)": 2.95, "r²SCAN-D4": 2.8, "B2GP-PLYP-D3(BJ)": 2.96, "CCSD(T)": 2.94}, {"member": "e⁻ + Sn(iPr)(NMe2)3 → Sn(iPr)(NMe2)2 + NMe2⁻ (X = NMe2, dimethylamido)", "ωB97M-V": 2.06, "PBE0-D3(BJ)": 1.92, "r²SCAN-D4": 1.66, "B2GP-PLYP-D3(BJ)": 2.07}], "agreement": {"margin": 0.05, "all methods": {"on_each_member's_sign": {"agree": 3, "disagree": 0}, "on_each_pair's_order": {"agree": 3, "disagree": 0}}, "PBE0-D3(BJ) against ωB97M-V": {"on_each_member's_sign": {"agree": 3, "disagree": 0}, "on_each_pair's_order": {"agree": 3, "disagree": 0}, "mean_difference": -0.02, "mean_absolute_difference_as_percent_of_the_mean_size": 3.0, "mean_absolute_difference_in_changes_between_members_as_percent_of_their_mean_size": 23.0}, "r²SCAN-D4 against ωB97M-V": {"on_each_member's_sign": {"agree": 3, "disagree": 0}, "on_each_pair's_order": {"agree": 3, "disagree": 0}, "mean_difference": -0.19, "mean_absolute_difference_as_percent_of_the_mean_size": 7.7, "mean_absolute_difference_in_changes_between_members_as_percent_of_their_mean_size": 41.4}, "B2GP-PLYP-D3(BJ) against ωB97M-V": {"on_each_member's_sign": {"agree": 3, "disagree": 0}, "on_each_pair's_order": {"agree": 3, "disagree": 0}, "mean_difference": 0.0733, "mean_absolute_difference_as_percent_of_the_mean_size": 3.0, "mean_absolute_difference_in_changes_between_members_as_percent_of_their_mean_size": 19.5}, "CCSD(T) against ωB97M-V": {"on_each_member's_sign": {"agree": 2, "disagree": 0}, "on_each_pair's_order": {"agree": 1, "disagree": 0}, "mean_difference": 0.035, "mean_absolute_difference_as_percent_of_the_mean_size": 1.3, "mean_absolute_difference_in_changes_between_members_as_percent_of_their_mean_size": 10.2}}}, {"quantity": "the threshold at 0 K of dissociative ionisation, in eV", "methods_and_checks": ["A threshold is the least energy that an electron has to bring for the parts at rest, with no barrier or resonance calculated, and a negative one means that the step gives out energy. Single points in PySCF, in a triple-zeta basis with diffuse functions (quadruple zeta for CCSD(T)), on ωB97X-D3(BJ) structures, with a shared spin–orbit shift and, unless the value is vertical, zero-point energy. A member may never have been made. Each ion has the lowest form that any start reached. Other isomers weren't searched for, and may lie lower. The check that follows covers only the members that are marked as within it. On 16 measured thresholds of dissociative ionisation (of halomethanes, three hydrides and three carbonyls), ωB97M-V is off by a mean of 0.25 eV (2.1%), which passes the limit of 3% that was set beforehand, as do its trends."], "members": [{"member": "e⁻ + SnH3(iPr) → SnH2(iPr)⁺ + H + 2 e⁻ (X = H)", "ωB97M-V": 10.11, "PBE0-D3(BJ)": 9.99, "r²SCAN-D4": 10.1, "B2GP-PLYP-D3(BJ)": 10.0, "CCSD(T)": 10.17}, {"member": "e⁻ + SnMe3(iPr) → SnMe2(iPr)⁺ + CH3 + 2 e⁻ (X = Me)", "ωB97M-V": 9.19, "PBE0-D3(BJ)": 9.06, "r²SCAN-D4": 8.96, "B2GP-PLYP-D3(BJ)": 9.09, "CCSD(T)": 9.25}, {"member": "e⁻ + Sn(iPr)(NMe2)3 → Sn(iPr)(NMe2)2⁺ + NMe2 + 2 e⁻ (X = NMe2, dimethylamido)", "ωB97M-V": 8.51, "PBE0-D3(BJ)": 8.29, "r²SCAN-D4": 8.16, "B2GP-PLYP-D3(BJ)": 8.41}], "agreement": {"margin": 0.05, "all methods": {"on_each_member's_sign": {"agree": 3, "disagree": 0}, "on_each_pair's_order": {"agree": 3, "disagree": 0}}, "PBE0-D3(BJ) against ωB97M-V": {"on_each_member's_sign": {"agree": 3, "disagree": 0}, "on_each_pair's_order": {"agree": 3, "disagree": 0}, "mean_difference": -0.157, "mean_absolute_difference_as_percent_of_the_mean_size": 1.7, "mean_absolute_difference_in_changes_between_members_as_percent_of_their_mean_size": 6.3}, "r²SCAN-D4 against ωB97M-V": {"on_each_member's_sign": {"agree": 3, "disagree": 0}, "on_each_pair's_order": {"agree": 3, "disagree": 0}, "mean_difference": -0.197, "mean_absolute_difference_as_percent_of_the_mean_size": 2.1, "mean_absolute_difference_in_changes_between_members_as_percent_of_their_mean_size": 21.2}, "B2GP-PLYP-D3(BJ) against ωB97M-V": {"on_each_member's_sign": {"agree": 3, "disagree": 0}, "on_each_pair's_order": {"agree": 3, "disagree": 0}, "mean_difference": -0.103, "mean_absolute_difference_as_percent_of_the_mean_size": 1.1, "mean_absolute_difference_in_changes_between_members_as_percent_of_their_mean_size": 0.6}, "CCSD(T) against ωB97M-V": {"on_each_member's_sign": {"agree": 2, "disagree": 0}, "on_each_pair's_order": {"agree": 1, "disagree": 0}, "mean_difference": 0.06, "mean_absolute_difference_as_percent_of_the_mean_size": 0.6, "mean_absolute_difference_in_changes_between_members_as_percent_of_their_mean_size": 0.0}}}, {"quantity": "the threshold at 0 K of dissociative attachment, with the electron on what remains, in eV", "methods_and_checks": ["A threshold is the least energy that an electron has to bring for the parts at rest, with no barrier or resonance calculated, and a negative one means that the step gives out energy. Single points in PySCF, in a triple-zeta basis with diffuse functions (quadruple zeta for CCSD(T)), on ωB97X-D3(BJ) structures, with a shared spin–orbit shift and, unless the value is vertical, zero-point energy. A member may never have been made. Each ion has the lowest form that any start reached. Other isomers weren't searched for, and may lie lower. Thresholds of attachment aren't checked against measurements."], "members": [{"member": "e⁻ + SnH3(iPr) → SnH2(iPr)⁻ + H (X = H)", "ωB97M-V": 1.42, "PBE0-D3(BJ)": 1.36, "r²SCAN-D4": 1.33, "B2GP-PLYP-D3(BJ)": 1.37, "CCSD(T)": 1.39}, {"member": "e⁻ + SnMe3(iPr) → SnMe2(iPr)⁻ + CH3 (X = Me)", "ωB97M-V": 1.34, "PBE0-D3(BJ)": 1.33, "r²SCAN-D4": 1.08, "B2GP-PLYP-D3(BJ)": 1.27, "CCSD(T)": 1.29}, {"member": "e⁻ + Sn(iPr)(NMe2)3 → Sn(iPr)(NMe2)2⁻ + NMe2 (X = NMe2, dimethylamido)", "ωB97M-V": 0.51, "PBE0-D3(BJ)": 0.45, "r²SCAN-D4": 0.21, "B2GP-PLYP-D3(BJ)": 0.57}], "agreement": {"margin": 0.05, "all methods": {"on_each_member's_sign": {"agree": 3, "disagree": 0}, "on_each_pair's_order": {"agree": 2, "disagree": 0, "too_close_to_tell": 1}}, "PBE0-D3(BJ) against ωB97M-V": {"on_each_member's_sign": {"agree": 3, "disagree": 0}, "on_each_pair's_order": {"agree": 2, "disagree": 0, "too_close_to_tell": 1}, "mean_difference": -0.0433, "mean_absolute_difference_as_percent_of_the_mean_size": 4.0, "mean_absolute_difference_in_changes_between_members_as_percent_of_their_mean_size": 5.5}, "r²SCAN-D4 against ωB97M-V": {"on_each_member's_sign": {"agree": 3, "disagree": 0}, "on_each_pair's_order": {"agree": 3, "disagree": 0}, "mean_difference": -0.217, "mean_absolute_difference_as_percent_of_the_mean_size": 19.9, "mean_absolute_difference_in_changes_between_members_as_percent_of_their_mean_size": 23.1}, "B2GP-PLYP-D3(BJ) against ωB97M-V": {"on_each_member's_sign": {"agree": 3, "disagree": 0}, "on_each_pair's_order": {"agree": 3, "disagree": 0}, "mean_difference": -0.02, "mean_absolute_difference_as_percent_of_the_mean_size": 5.5, "mean_absolute_difference_in_changes_between_members_as_percent_of_their_mean_size": 14.3}, "CCSD(T) against ωB97M-V": {"on_each_member's_sign": {"agree": 2, "disagree": 0}, "on_each_pair's_order": {"agree": 1, "disagree": 0}, "mean_difference": -0.04, "mean_absolute_difference_as_percent_of_the_mean_size": 2.9, "mean_absolute_difference_in_changes_between_members_as_percent_of_their_mean_size": 25.0}}}]}